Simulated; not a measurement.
{"formula": "MgCoRu2C", "space_group": "P4/mmm", "property": "plasma frequency and Fermi velocity", "method": {"name": "r²SCAN", "program": "The DFT code and BoltzTraP2 26.3.1", "known_error": "In our tests on 28 metals, its plasma frequencies missed the measured ones by 13% in the median and were mostly too high, most of all in the magnets Fe and FeSn, at 1.7 and 2.6 times the measured."}, "notes": ["BoltzTraP2 interpolated the bands from 405 irreducible k-points. The sums over the Fermi surface are at 300 K, without spin–orbit coupling. The plasma frequency is Drude's, unscreened. All electrons are taken to have one mean free path λ, which isn't calculated. Correlations that make electrons heavier are left out.", "These are the figures of the magnetic order that is given, and can change much with that order.", "The remaining notes are on the crystal's structure and ground state.", "r²SCAN puts the magnetic metals Cr, Fe and Co too low in energy beside many of their compounds, so one that has been made can seem unstable, most of all where that element is among its competing phases.", "r²SCAN can give a metal moments that are too large, or that the real one lacks, and can choose the wrong order."], "values": {"plasma_frequency_eV": 3.2, "rms_fermi_velocity_1e5_m_per_s": 2.63, "resistivity_times_mean_free_path_1e-16_ohm_m2": 14.1, "lowest_plasma_frequency_eV": 2.62, "highest_plasma_frequency_eV": 3.46, "resistivity_times_mean_free_path_along_best_axis_1e-16_ohm_m2": 12.4, "resistivity_times_mean_free_path_along_worst_axis_1e-16_ohm_m2": 19.4}, "structure": {"cell": {"a": 4.042, "c": 3.793}, "sites": [["Mg", "1a", 0, 0, 0], ["Co", "1c", 0.5, 0.5, 0], ["Ru", "2e", 0, 0.5, 0.5], ["C", "1d", 0.5, 0.5, 0.5]], "relaxed_in": "r²SCAN", "starting_structure": "a calculated one from the Alexandria database"}, "ground_state": {"method": "r²SCAN", "program": "dft", "energy_above_hull_meV_per_atom": 92, "magnetic_order": "antiferromagnetic"}, "notes_on_the_results": {"notes": ["The plasma frequency is 3.46 eV in the ab plane and 2.62 along c, with a root mean square of 3.20. On their own k-mesh, these sums have 0.70 states per eV and atom at the Fermi level.", "The resistivity times λ is 12.4 × 10⁻¹⁶ Ω m² in the ab plane and 19.4 along c, with a harmonic mean of 14.1."]}, "run_times": {"this_property": ["r²SCAN single point with band energies, 5 runs (10 atoms, 648 k-points, spin-polarised): from 11 s (bands at 165 k-points) to 23 s (bands at 70 k-points) on 16 vCPUs, summing to 77 s.", "BoltzTraP2, band interpolation and Boltzmann transport, 3 runs (10 atoms, 16 bands): from 5 s (70 irreducible k-points) to 6 s (405 irreducible k-points) on 4 vCPUs (AMD EPYC), summing to 16 s.", "Together these used 22 vCPU-minutes."]}}